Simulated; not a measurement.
{"formula": "FeRu2Al3", "space_group": "P4/mmm", "property": "orbital make-up of the electronic states", "method": {"name": "r²SCAN, with Löwdin's projections of the states", "program": "our DFT code", "known_error": "In our tests on 61 crystals, our DFT code and VASP agreed within 0.05 eV on a centre and 1 point on a share nine times in ten, but another choice of orbitals often changes a share by 10 to 60% of itself, and typically moves a centre by 0.1 eV, or by 0.3 for an early metal's d and 0.7 for a metal's p."}, "notes": ["Our DFT code projects the states on free atoms' orbitals, made orthogonal by Löwdin's method, and our own script averages over energy, so counts and shares are approximate.", "A shell's centre is the mean energy of the middle 80% of its filled states, over all its element's atoms, and its marks are the means around their 10% and 90% points. Its count includes its share of the bonds, so a formally empty shell has one too.", "Energies are from the Fermi level, and states are counted down to −12 eV, or −17 for Al 3p. A shell may have gaps between its marks, so its centre is a mean and needn't be a level. Weight in a distant band can pull a mark far out, and the centre too.", "Densities of states are of both spins, and are converged to about 5%, except beside narrow peaks and in dips. Those at the Fermi level are averaged over about 0.1 eV, so beside a steep edge they take in its tail.", "The rest of the states lies in shells that aren't named, such as most elements' outer s, or in no orbital, as between the atoms. Most metals' empty p shells aren't projected on, so their neighbours' counts and shares take in part of that weight.", "The remaining notes are on the crystal's structure and ground state.", "r²SCAN puts the magnetic metals Cr, Fe and Co too low in energy beside many of their compounds, so one that has been made can seem unstable, most of all where that element is among its competing phases.", "r²SCAN can give a metal moments that are too large, or that the real one lacks, and can choose the wrong order."], "caution": "The crystal's structure or ground state is in some doubt; see the notes after the results.", "values": {"filled_shells": {"Fe 3d": {"electrons_per_atom": 6.8, "centre_eV": -2.84, "lower_mark_eV": -4.8, "upper_mark_eV": -0.8}, "Ru 4d": {"electrons_per_atom": 7.7, "centre_eV": -2.37, "lower_mark_eV": -5.0, "upper_mark_eV": -0.7}, "Al 3p": {"electrons_per_atom": 2.1, "centre_eV": -3.97, "lower_mark_eV": -7.5, "upper_mark_eV": -1.2}}, "states_at_the_fermi_level_per_eV_per_atom": 0.32, "mean_states_per_eV_per_atom_in_ranges_from_the_fermi_level": {"−1.5 to 0 eV": 0.85, "−0.3 to 0 eV": 0.43, "0 to 0.3 eV": 0.26, "0 to 1.5 eV": 0.42}, "shares_at_the_fermi_level_percent": {"Ru 4d": 45, "Fe 3d": 24, "Al 3p": 22, "the rest": 10}, "states_at_the_fermi_level_per_eV_per_atom_of_its_element": {"Fe 3d": 0.46, "Ru 4d": 0.43, "Al 3p": 0.14}}, "structure": {"cell": {"a": 3.06, "c": 8.461}, "sites": [["Fe", "1a", 0, 0, 0], ["Ru", "2g", 0, 0, 0.3213], ["Al", "1d", 0.5, 0.5, 0.5], ["Al", "2h", 0.5, 0.5, 0.1682]], "relaxed_in": "r²SCAN", "starting_structure": "a calculated one from the Alexandria database"}, "ground_state": {"method": "r²SCAN", "program": "our DFT code", "energy_above_hull_meV_per_atom": 62, "magnetic_order": "antiferromagnetic"}, "notes_on_the_results": {"notes": ["Within 1.5 eV of the Fermi level the density of states, per eV and atom and averaged over about 0.1 eV, is highest (1.21) at −1.45 eV. Within 1.5 eV of the Fermi level it is lowest (0.16) at +1.40 eV.", "The remaining notes are on the crystal's structure and ground state.", "In its magnetic order, a distortion strains the crystal by up to 0.5%, which is averaged out in the structure that is given."]}, "run_times": {"this_property": ["Our DFT code, r²SCAN single point with density of states (12 atoms, 432 k-points, 3,024-point k-mesh for the density of states, spin-polarised): 72 s on 16 vCPUs (AMD EPYC)."]}}